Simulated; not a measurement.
{"formula": "Ca3Ge2P4", "space_group": "P2_1/c", "property": "orbital make-up of the electronic states", "method": {"name": "r²SCAN, with Löwdin's projections of the states", "program": "our DFT code", "known_error": "In our tests on 61 crystals, our DFT code and VASP agreed within 0.05 eV on a centre and 1 point on a share nine times in ten, but another choice of orbitals often changes a share by 10 to 60% of itself, and typically moves a centre by 0.1 eV, or by 0.3 for an early metal's d and 0.7 for a metal's p."}, "notes": ["Our DFT code projects the states on free atoms' orbitals, made orthogonal by Löwdin's method, and our own script averages over energy, so counts and shares are approximate.", "A shell's centre is the mean energy of the middle 80% of its filled states, over all its element's atoms, and its marks are the means around their 10% and 90% points. Its count includes its share of the bonds, so a formally empty shell has one too.", "Energies are from the valence-band top, and states are counted down to −17 eV. A shell may have gaps between its marks, so its centre is a mean and needn't be a level. Weight in a distant band can pull a mark far out, and the centre too.", "The shares of the highest filled and the lowest empty state are means over any states that are degenerate with them. Those within 0.3 eV can differ, since a flatter band nearby can outweigh that state.", "The rest of the states lies in shells that aren't named, such as most elements' outer s, or in no orbital, as between the atoms. Most metals' empty p shells aren't projected on, so their neighbours' counts and shares take in part of that weight.", "The empty d shell of Ca is projected on for the shares, and not for the counts.", "The d shell of Ca is wide enough to take in part of the neighbours' states, so its weight in the filled states can be too high."], "structure": {"cell": {"a": 7.127, "b": 17.474, "c": 7.056, "beta": 111.73}, "sites": [["Ca", "4e", 0.2157, 0.1831, 0.0117], ["Ca", "4e", 0.2571, 0.0607, 0.5115], ["Ca", "4e", 0.2622, 0.5596, 0.5043], ["Ge", "4e", 0.2092, 0.6259, 0.0303], ["Ge", "4e", 0.3187, 0.742, 0.9158], ["P", "4e", 0.0049, 0.5592, 0.7502], ["P", "4e", 0.0367, 0.6852, 0.224], ["P", "4e", 0.4905, 0.1974, 0.7731], ["P", "4e", 0.4998, 0.5661, 0.2448]], "relaxed_in": "r²SCAN", "starting_structure": "a measured one from the Crystallography Open Database"}, "values": {"filled_shells": {"Ge 4s": {"electrons_per_atom": 1.3, "centre_eV": -9.54, "lower_mark_eV": -12.9, "upper_mark_eV": -4.8}, "Ge 4p": {"electrons_per_atom": 2.5, "centre_eV": null, "lower_mark_eV": null, "upper_mark_eV": -1.8}, "P 3p": {"electrons_per_atom": 4.4, "centre_eV": -2.13, "lower_mark_eV": -5.0, "upper_mark_eV": -0.8}}, "shares_within_0.3_eV_of_the_valence_band_top_percent": {"P 3p": 76, "Ca 3d": 10, "Ge 4p": 8, "Ge 4s": 3, "the rest": 3}, "shares_within_0.3_eV_of_the_conduction_band_bottom_percent": {"Ca 3d": 48, "P 3p": 20, "Ge 4p": 11, "Ge 4s": 10, "the rest": 10}, "shares_of_the_highest_filled_state_percent": {"P 3p": 79, "Ca 3d": 8, "Ge 4p": 7, "Ge 4s": 3, "the rest": 2}, "shares_of_the_lowest_empty_state_percent": {"Ca 3d": 51, "P 3p": 21, "Ge 4s": 9, "Ge 4p": 9, "the rest": 9}}, "ground_state": {"method": "r²SCAN", "program": "our DFT code", "energy_above_hull_meV_per_atom": 0, "magnetic_order": "none"}, "notes_on_the_results": {"notes": ["Part of Ge 4p lies far down, among the s bands, which pull its lower mark down to −10.6 eV, and can pull its centre too, which comes out at −4.98 eV, so neither is given as a value.", "The remaining notes are on the crystal's structure and ground state.", "At its size, the gap in r²SCAN is typically 20 to 40% too narrow, by our tests, and can be under half the real one."]}, "run_times": {"this_property": ["Our DFT code, r²SCAN single point with density of states, 2 runs (36 atoms, 48 k-points, 324-point k-mesh for the density of states): 3.0 to 3.3 min each on 16 vCPUs (AMD EPYC).", "Of these, the runs added for the analysis of the shells (methods run: r²SCAN) used 48 vCPU-minutes.", "Of these, the runs added for the analysis of the band edges (methods run: r²SCAN) used 53 vCPU-minutes.", "A calculation may also rest on runs that weren't added for it."]}}